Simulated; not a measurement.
{"formula": "C2H5ClN6PbS", "space_group": "P2_1/c", "property": "refractive index and optical absorption", "method": {"name": "r²SCAN with spin–orbit coupling, by independent particles, with the shift that would give HSE06's gap without the coupling, and without excitons, local fields or phonons", "program": "dft", "known_error": "In our tests it missed 15 measured gaps of compounds of Tl, Pb or Bi by 0.4 eV on average, mostly too low, and eight refractive indices were 4% too high."}, "notes": ["Each transition is smeared by 0.1 eV, which limits how well an onset is placed.", "Local fields would lower the index and the absorption most for light polarised perpendicular to its layers. In our tests on four layered semiconductors, that index less the one within the layers was 0.2 to 0.6 too high, so a large birefringence may be half the real one, and a small one many times too small or of the wrong sign.", "In our tests on five halides of Tl or Pb, HSE06's gap with the coupling was 0.4 to 1.0 eV narrower than the measured one.", "The remaining notes are on the crystal's structure and ground state.", "Without spin–orbit coupling, the gap in r²SCAN+rVV10 of a halide of Tl or Pb is typically about 10% too narrow.", "With spin–orbit coupling a gap in r²SCAN+rVV10 is usually too narrow, so it needn't be nearer the real one than the gap without."], "caution": "The crystal's structure or ground state is in some doubt; see the notes after the results.", "values": {"refractive_index_at_long_wavelengths": 1.98, "electronic_permittivity": 3.94, "refractive_index_at_589_nm": 2.05, "refractive_index_at_589_nm_by_polarisation": {"along c": 2.0, "perpendicular to the bc plane": 2.07, "along b": 2.09}, "birefringence_at_long_wavelengths": 0.098, "birefringence_at_589_nm": 0.092, "abbe_number": 18, "onset_of_direct_absorption_at_1_per_μm_eV": 3.79, "onset_above_band_gap_eV": 0.0, "onset_of_direct_absorption_at_10_per_μm_eV": 3.95, "direct_absorption_at_589_nm_per_μm": 0, "efficiency_of_an_ideal_solar_cell_0.5_μm_thick_by_direct_absorption_percent": 0.3}, "structure": {"cell": {"a": 9.494, "b": 11.341, "c": 7.449, "beta": 107.09}, "sites": [["Pb", "4e", 0.1589, 0.1626, 0.4313], ["C", "4e", 0.1203, 0.7404, 0.9232], ["C", "4e", 0.269, 0.6059, 0.8708], ["N", "4e", 0.0695, 0.636, 0.9521], ["N", "4e", 0.1648, 0.5509, 0.9226], ["N", "4e", 0.2483, 0.7238, 0.8734], ["N", "4e", 0.3373, 0.6919, 0.3236], ["N", "4e", 0.3658, 0.0657, 0.2845], ["N", "4e", 0.3848, 0.5551, 0.8309], ["H", "4e", 0.2729, 0.6189, 0.2811], ["H", "4e", 0.3388, 0.0757, 0.1416], ["H", "4e", 0.4192, 0.6683, 0.4421], ["H", "4e", 0.4633, 0.1073, 0.3429], ["H", "4e", 0.445, 0.6041, 0.7643], ["S", "4e", 0.0421, 0.6249, 0.4325], ["Cl", "4e", 0.3521, 0.123, 0.8298]], "relaxed_in": "r²SCAN+rVV10", "starting_structure": "a measured one from the Crystallography Open Database"}, "ground_state": {"method": "r²SCAN+rVV10", "program": "dft", "energy_above_hull_meV_per_atom": 268, "magnetic_order": "none"}, "notes_on_the_results": {"notes": ["Every transition is moved up by 0.66 eV, which without the coupling would make the least direct gap 4.14 eV, as in HSE06. The coupling narrows r²SCAN's least direct gap by 0.35 eV, to 3.13 eV, which the shift makes 3.79 eV. It narrows r²SCAN's band gap by 0.34 eV, and the same change turns the 4.13 eV in HSE06 into 3.79 eV.", "Some polarisation reaches 1 per μm at 3.79 eV, and at 3.92 eV all of them do, a spread of 0.13 eV. The first polarisation lies along b and the last at 19° from a, 90° apart.", "Up to 11 eV, the mean ε₂, smoothed by 0.1 eV, has peaks of 2.5 at 4.3 eV and 4.3 at 6.3 eV.", "Without the coupling, by the same functional and shift, absorption would reach 1 per μm at 4.14 eV, which is 0.01 eV above its band gap of 4.13 eV; the spread between polarisations would be 0.23 eV; the index at 589 nm would be 2.03; the Abbe number would be 21.4; a film's efficiency would be 0.0%.", "The remaining notes are on the crystal's structure and ground state.", "The ground state's band edges weren't searched for again with spin–orbit coupling, so its gap with that may be too wide."]}, "run_times": {"this_property": ["r²SCAN single point, 2 runs (64 atoms): 9 s (12 k-points) and 22 s (48 k-points) on 16 vCPUs (AMD EPYC).", "r²SCAN single point with band energies, 4 runs (64 atoms, 12 k-points): from 13 s (bands at 10 k-points) to 43 s (bands at 64 k-points) on 16 vCPUs (AMD EPYC), summing to 1.7 min.", "HSE06 single point with band energies (64 atoms, 8 k-points, bands at 6 k-points): 41 s on 32 vCPUs (AMD EPYC).", "r²SCAN+SOC single point with band energies (64 atoms, 12 k-points, with a search for the band edges over many further k-points): 44 s on 16 vCPUs (AMD EPYC).", "r²SCAN+SOC single point with independent-particle optics (64 atoms, 24 k-points, 192-point k-mesh for the optics, 626 bands): 14 min on 16 vCPUs (AMD EPYC).", "r²SCAN single point with independent-particle optics, 2 runs (64 atoms, 24 k-points, 313 bands): 58 s (k·p interpolation between the k-points) and 1.7 min (192-point k-mesh for the optics) on 16 vCPUs (AMD EPYC).", "Together these used 5.7 vCPU-hours."]}}